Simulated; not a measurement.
{"formula": "YB2", "space_group": "P6/mmm", "property": "dilute substitutional solute", "of": {"solute": "Cu"}, "method": {"name": "r²SCAN supercell, relaxed in a fixed cell and corrected for its strain", "program": "our DFT code", "known_error": "In pure non-magnetic metals, plain r²SCAN missed 22 measured heats of solution by 0.13 eV on average and up to 0.5, 32 changes of volume by 0.6 Å³ and up to 3.8, with transition metals' the worst, and 18 bindings with a vacancy by 0.07 eV and up to 0.2, and all three heats at saturation were 0.3 to 0.7 eV too high; no compound was checked."}, "notes": ["One atom of Cu took the place of one of B or Y in a supercell of 54 atoms that repeats every 9.6 Å, and the atoms were relaxed in the fixed cell. Each of two unlike sites was calculated.", "Only the kinds of vacancy beside the solute were calculated, and the host's commonest may be another."], "structure": {"cell": {"a": 3.299, "c": 3.866}, "sites": [["Y", "1a", 0, 0, 0], ["B", "2d", "1/3", "2/3", 0.5]], "relaxed_in": "r²SCAN", "starting_structure": "a measured one from the Crystallography Open Database"}, "values": {"replaces": "B", "heat_of_solution_from_its_element_eV": 1.15, "chemical_potential_of_the_replaced_atom_for_that_heat_from_its_element_eV": -0.94, "heat_of_solution_at_saturation_eV": 1.59, "change_of_volume_Å3_per_solute_atom": 9.4, "strongest_binding_with_a_neighbouring_vacancy_eV": 0.71, "that_vacancy_is_of": "B"}, "ground_state": {"method": "r²SCAN", "program": "our DFT code", "energy_above_hull_meV_per_atom": 0, "magnetic_order": "none"}, "repeats": [{"of": "a solute", "report": ["Cu as a solute, by VASP in r²SCAN, with the atoms where our DFT code left them, and our DFT code's values in brackets: its heat of solution is 1.15 eV (1.15), its heat at saturation is 1.60 eV (1.59), it changes the volume by 9.4 Å³ (9.4) and its binding energy with the vacancy is 0.70 eV (0.71).", "Only the sites that gave those values were repeated. The repeat keeps the first calculation's atoms and supercell, so it doesn't show whether a lower form was missed, or test the supercell's size. It takes the first calculation's corrections for finer k-points and for the cell's swelling, its bulk modulus, and its chemical potentials as counted from the elements."], "run_times": {"this_calculation": ["Our DFT code, r²SCAN single point (3 atoms, 486 k-points): 4 s on 4 vCPUs (AMD EPYC)."]}}], "notes_on_the_results": {"notes": ["Its heat of solution on B is 1.15 eV, counted from fcc Cu (space group Fm-3m). That is for the growth of the host that favours the solute most, with a chemical potential, counted from the element at 0 K, of −0.94 eV for B, in equilibrium with elemental Y. The heat would be 3.03 eV on Y, in the growth that favours each. So those differences needn't be site preferences. The Cu prefers the site of B to that of Y by 1.96 eV where the host is grown poorest in B, and the site of B to that of Y by 1.84 eV where it is poorest in Y. At saturation the heat on B is 1.59 eV, with chemical potentials, counted from the elements at 0 K, of −0.41 eV for Cu and −0.90 eV for B, in equilibrium with solid Y₂B₅ (structure by analogy) and solid YCu from the Materials Project. That heat depends on how stable solid Y₂B₅ really is, for which only a predicted structure was used. The higher the heat at saturation, the less dissolves.", "With the Cu on B, relaxing moves the nearest atoms: 3 B by 0.20 Å outwards. The Cu stays on the site, and as nearest neighbours has 3 B at 2.11 Å. By the cell's stress and the host's bulk modulus, each atom of Cu would swell the crystal by 9.4 Å³, or 77% of a mean atom's volume. For the fixed cell's strain, 0.05 eV has been taken off its energy there. For a large misfit, larger cells changed the heats by up to 0.2 eV in our three tests, and may change them by more. The Cu has next to no moment.", "On Y the Cu would change the volume by −7.3 Å³, ends 0.78 Å off the site, and has 6 B at 2.25 Å.", "Its binding energy with a vacancy of B at 1.90 Å is 0.71 eV, so they attract. There the Cu, which is on B, hardly moves towards the empty site or away. That is counted from the solute and the vacancy in cells of their own, with every cell corrected for its strain.", "No site between the atoms was calculated. Each cell was relaxed again after the Cu, or a lone vacancy's neighbour, had been pushed 0.3 Å off its place, so that no symmetry could hold it. That lowered the cell's energy by 0.32 eV for the lone Cu on Y, and the results above are for that form. A lower form may still have been missed. Zero-point motion and the entropy of vibrations are left out."]}, "run_times": {"this_property": ["Our DFT code, r²SCAN single point, 3 runs (3 atoms, 3,888 k-points): 7 to 8 s each on 4 vCPUs (AMD EPYC), summing to 23 s.", "Our DFT code, r²SCAN single point, 9 runs: from 15 s (54 atoms, 3×3×3 k-mesh, spin-polarised) to 85 s (54 atoms, 6×6×6 k-mesh) on 16 vCPUs (AMD EPYC), summing to 6.2 min.", "Our DFT code, r²SCAN relaxation in a fixed cell, 13 runs (3×3×3 k-mesh): from 11 s (54 atoms, 5 steps) to 57 s (54 atoms, 7 steps) on 16 vCPUs (AMD EPYC), summing to 5.2 min.", "Its runs, timed or not, include those on the perfect crystal, but not any shared ones behind its elements' energies and its competing phases."]}}